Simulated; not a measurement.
{"formula": "SrTa4O11", "space_group": "P6_322", "property": "surface energy and band edges", "of": {"face": "(1 0 -1 1)", "terminations": ["half a plane of O, with 2 O at 0.18 Å and O at 0.27 Å beneath it as cut", "half a plane of O, with O at 0.19 Å beneath it as cut"]}, "method": {"name": "r²SCAN on a slab", "program": "dft"}, "notes": ["The cut leaves half of one plane on each side, and a face that ends in a whole plane can have very different values.", "The cut breaks 10.6 Ta–O (1.96 to 2.06 Å) and 5.9 Sr–O (2.52 to 2.67 Å) bonds per nm², for the two new faces together.", "The slab's two sides differ, so its energy and stress are their means, and any pair of numbers is in the order of the terminations.", "The slab is bare and stoichiometric. A learned potential (PET-OMat) chose its cut.", "The values leave out spin–orbit coupling.", "The remaining notes are on the crystal's structure and ground state.", "In a wide-gap oxide of Ti, V, Nb, Ta, Mo or W, the gap in r²SCAN is typically 0 to 15% below the measured edge of absorption, by our tests.", "With spin–orbit coupling a gap in r²SCAN is usually too narrow, so it needn't be nearer the real one than the gap without."], "caution": "Some of these results are doubtful; see the notes after them.", "values": {"mean_surface_energy_J_per_m2": null, "ionisation_energy_eV": null, "electron_affinity_eV": null}, "structure": {"cell": {"a": 6.263, "c": 12.356}, "sites": [["Sr", "2c", "1/3", "2/3", 0.25], ["Ta", "2d", "1/3", "2/3", 0.75], ["Ta", "6g", 0.6433, 0, 0], ["O", "4f", "1/3", "2/3", 0.0342], ["O", "6g", 0.2448, 0, 0], ["O", "12i", 0.0624, 0.4343, 0.6542]], "relaxed_in": "r²SCAN", "starting_structure": "a measured one from the Crystallography Open Database", "slab": {"atoms": 160, "thickness_A": 24.8, "surface_cell": {"a": 6.26, "b": 13.85, "gamma": 76.9}}}, "ground_state": {"method": "r²SCAN", "program": "dft", "energy_above_hull_meV_per_atom": 0, "magnetic_order": "none"}, "notes_on_the_results": {"notes": ["As cut, the slab has an electric field inside, from a polar cut or from charge that passes between its sides, and it wasn't relaxed. Another termination of this face needn't have one. Such a field tilts a slab's levels, and makes its energy depend on its thickness. So its figures are unreliable, and none is given as a value."], "on_the_method": {"known_error": "None applies, since it gives no value."}}, "run_times": {"this_property": ["The learned potential PET-OMat, first guess at the structure, which DFT may not use (32 atoms): 7 s on 4 vCPUs (AMD EPYC).", "The learned potential PET-OMat, screening and relaxations of candidate slabs, 5 runs: from 3.7 min (at most 128 atoms, 1 face) to 11 min (at most 200 atoms, 4 faces) on 16 vCPUs, summing to 33 min.", "r²SCAN relaxation in a fixed cell, 8 runs (cell with vacuum): from 3.4 min (64 atoms, 6 k-points, 5 steps) to 59 min (192 atoms, 4 k-points, 9 steps) on 16 vCPUs (AMD EPYC), summing to 2.8 h.", "r²SCAN single point, 13 runs: from 25 s (96 atoms, 2 k-points, cell with vacuum) to 20 min (160 atoms, 8 k-points, cell with vacuum) on 16 vCPUs, summing to 81 min.", "r²SCAN single point, 5 runs: from 30 s (32 atoms, 40 k-points) to 40 s (32 atoms, 48 k-points) on 4 vCPUs (AMD EPYC), summing to 2.9 min.", "r²SCAN single point, 2 runs (160 atoms, 36 k-points, cell with vacuum): 37 to 38 min each on 32 vCPUs (AMD EPYC).", "r²SCAN single point with band energies, 4 runs (cell with vacuum): from 7.1 min (96 atoms, 8 k-points, bands at 14 k-points) to 37 min (192 atoms, 4 k-points, bands at 12 k-points) on 16 vCPUs (AMD EPYC), summing to 93 min.", "r²SCAN single point with band energies, 2 runs (32 atoms, bands at 1 k-point): 11 s (18 k-points) and 12 s (32 k-points) on 4 vCPUs (AMD EPYC).", "HSE06 single point with band energies (32 atoms, 18 k-points, bands at 4 k-points): 3.6 min on 16 vCPUs (Intel Xeon).", "HSE06 single point (64 atoms, 2 k-points, cell with vacuum): 8.1 min on 16 vCPUs (AMD EPYC).", "HSE06 single point, 2 runs (2 k-points, cell with vacuum): 14 min (96 atoms) and 42 min (128 atoms) on 32 vCPUs (AMD EPYC).", "Together these used 173 vCPU-hours.", "These runs were for 6 cuts of its faces together."]}}